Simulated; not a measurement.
{"capacitor": "A film of polar (Pca2₁) Hf₀.₅Zr₀.₅O₂ (111), 6 cation planes thick, at the polar bulk's lattice, between Rh(111) electrodes, with 1/2 N added for each outermost cation at the top face", "model": "It's a periodic stack at 0 K, which starts as one domain with abrupt, coherent interfaces, though the search may move their outermost anions. One slab of the electrode joins the film's top to the next image's bottom, which shorts the capacitor. The cell's area is 45.3 Å², each plane has 4 of the film's cations, and the electrodes are strained onto it. The alloy is one ordered arrangement, with the same composition in every layer, so its gap can differ from a random alloy's. Unless a change is named, the film starts stoichiometric, with each face ending in a whole plane of O, one for each outermost cation. Its polar axis is at about 55° to its normal. Polarisation is counted from the cubic fluorite's, with every O kept between its two planes of cations.", "method": "Plane-wave PAW DFT in VASP 6.6.1 at 520 eV, with 4 irreducible k-points, Gaussian smearing of 0.15 eV and no spin. For each face the learned potential PET-MAD proposed structures, from a basin-hopping search of the registry and the outermost atoms' places, at one orientation of the electrode. Where it found several low ones, they were ranked by three DFT steps each, in a film of 4 cation planes whose middle was held as in the bulk. The whole stack's atoms and its third cell vector were then relaxed in r²SCAN+rVV10, with PET-MAD proposing the steps. Every other method is a single point on that structure. A barrier is the distance from the Fermi level to the film's band edge, extrapolated to its outermost cations along the straight line of the electrostatic potential at its middle's atoms, whose slope is the field. In a polar (001) fluorite that line is fitted with a tail from each face, which falls to 31% a plane, so its field is the one that the middle would have without the faces' distortions. r²SCAN+rVV10's edges are those of a crystal that repeats the film's middle, on a Γ-centred mesh and without spin–orbit coupling. Each other method's edges are those, moved by its difference from r²SCAN+rVV10 in the bulk. r²SCAN+rVV10, PBEsol, LDA and RPBE, whose gaps are too small, are each self-consistent in the whole stack, as is TASK, whose gap is wider. The values with HSE06's edges keep r²SCAN+rVV10's potential and Fermi level in the stack. The polarisation is the Berry phase of the crystal that repeats the middle, and the displacement field adds the electrons' response to the film's field, by PBEsol's optical permittivity. A layer's offset is null where it lacks a fifth or more of the bulk's anions. A contact is a pair within 1.2 times the sum of its covalent radii, and isn't a bond where anions lie between two metals.", "known_errors": "These ideal interfaces miss our marks against measured ones, which are rough, oxidised and full of defects. Our 52 barriers with HSE06's edges are a mean of 0.6 eV (28%) off, counting three that we couldn't calculate as wholly wrong, and their changes between electrodes 0.47 eV (94%), with 71% of signs right. In GaN the Fermi level always came out too near the valence band, by up to 1.2 eV. In our own tests, HSE06 in the whole stack differed from its edges alone by a mean of 0.15 eV, and by up to 0.7 (25%). An electrode twice as thick moved two stacks' barriers by up to 0.07 eV (3%), and Quantum ESPRESSO matched VASP's PBEsol barriers to a mean of 0.01 eV (under 1%). The barriers' changes on switching also miss our mark. Eight are a mean of 0.7 eV (130%) from measured ones, which is worse than guessing no change. SrRuO₃'s screening length on BaTiO₃ is 2.1 and 3.4 times two measured ones. An electrode twice as thick moved two stacks' changes by 0.05 eV (14 and 10%). The four built-in voltages that we checked against measurements were a mean of 1.3 V (about 190%) off, and two had the wrong sign. These energies have no measured values to be checked against. Faces of nearly the same energy can have very different barriers, and the search can miss a lower one. Between HfO₂, Hf₀.₅Zr₀.₅O₂ and ZrO₂ on one electrode, beyond the usual shift between those films, 30% of the barriers differed by over 0.25 eV (14% of their mean), and the worst by 2.5 eV, which can reverse the change on switching. So such a difference may come from the face that was found, and not from the film or electrode.", "numerical_checks": {"polarised_upwards": "The relaxation took 5 DFT points, and left a largest force of 0.023 eV/Å. A single point with spin ended with no moment over 0.05 µB. A finer k-mesh moves PBEsol's barriers by up to 0.042 eV (1.1% of its gap), and the voltage across the film from 0.199 to 0.210 V (by 5%).", "polarised_downwards": "The relaxation took 4 DFT points, and left a largest force of 0.025 eV/Å. A single point with spin ended with no moment over 0.05 µB. A finer k-mesh moves PBEsol's barriers by up to 0.014 eV (0.3% of its gap), and the voltage across the film from 0.434 to 0.430 V (by 1%)."}, "the_film's_bulk": {"lattice": "stress-free", "atoms_in_its_cell": 12, "that_cell's_r²SCAN+rVV10_edges_A": [5.245, 5.035, 5.057], "angles_deg": [90.0, 90.0, 90.0], "gaps_eV": {"r²SCAN+rVV10": 4.59, "PBEsol": 4.03, "LDA": 3.97, "RPBE": 4.14, "TASK": 5.33, "HSE06": 5.75}, "the_polar_phase's_r²SCAN+rVV10_polarisation_across_the_film_uC_per_cm2": 31.9, "its_PBEsol_optical_permittivity": 5.31}, "the_electrodes": {"crystal": "fcc Rh", "face": "Rh(111)", "r²SCAN+rVV10_bulk_a_b_c_A": [3.795, 3.795, 3.795], "principal_strains_to_fit_the_film_percent": [3.2, 0.5], "atomic_planes": 5, "atoms_in_its_first_plane": {"Rh": 7}}, "on_switching": {"about": "Each polarity has its own lowest interfaces, so these include any change in their bonding or registry, which a real electrode may not follow. The effective screening length is ε₀ times the barrier's change over the displacement field's, and is negative where that bonding outweighs the imperfect screening.", "the_bottom_electrode": {"electron_barrier_with_the_polarisation_pointing_away_less_towards_it_eV": {"r²SCAN+rVV10": -0.07, "PBEsol": -0.08, "LDA": -0.05, "RPBE": -0.06, "TASK": -0.06, "the_methods_agree_in_sign": "yes", "PBEsol_on_a_finer_k-mesh": -0.07}, "r²SCAN+rVV10_effective_screening_length_A": -0.01}, "the_top_electrode": {"electron_barrier_with_the_polarisation_pointing_away_less_towards_it_eV": {"r²SCAN+rVV10": 0.31, "PBEsol": 0.32, "LDA": 0.28, "RPBE": 0.29, "TASK": 0.34, "the_methods_agree_in_sign": "yes", "PBEsol_on_a_finer_k-mesh": 0.29}, "r²SCAN+rVV10_effective_screening_length_A": 0.045}, "built-in_voltage_as_the_top's_electron_barrier_less_the_bottom's_interpolated_to_no_displacement_field_V": {"r²SCAN+rVV10": 0.38, "PBEsol": 0.34, "LDA": 0.35, "RPBE": 0.35, "TASK": 0.42, "the_methods_agree_in_sign": "yes"}, "mean_of_the_two_electron_barriers_upwards_less_downwards_eV": {"r²SCAN+rVV10": -0.19, "PBEsol": -0.2, "LDA": -0.16, "RPBE": -0.17, "TASK": -0.2, "the_methods_agree_in_sign": "yes"}, "energy_polarised_upwards_less_downwards_J_per_m2": {"r²SCAN+rVV10": -0.27, "PBEsol": -0.24, "LDA": -0.26, "RPBE": -0.1, "the_methods_agree_in_sign": "yes", "PBEsol_on_a_finer_k-mesh": -0.22}, "r²SCAN+rVV10_voltage_on_the_top_electrode_that_would_make_both_equally_stable_to_first_order_V": 0.44}, "what_the_change_does": {"about": "These are against the same capacitor with no change. The changed face was searched afresh, so they include any change in its reconstruction or registry, which can outweigh a small change's own effect. The N comes from N₂ at 0 K, with no zero-point energy or correction of the molecule's binding.", "without_the_change": "It stays polar, with 105% of the bulk's polarisation across its middle.", "polarised_upwards": {"outcome": "It stays polar, with 113% of the bulk's polarisation across its middle.", "shift_of_the_top's_electron_barrier_eV": {"r²SCAN+rVV10": 0.19, "PBEsol": 0.14, "LDA": 0.19, "RPBE": 0.17, "TASK": 0.22, "the_methods_agree_in_sign": "yes"}, "energy_of_the_change_eV_for_each_atom_added": {"r²SCAN+rVV10": -0.38, "PBEsol": -0.33, "LDA": -0.65, "RPBE": 0.33, "the_methods_agree_in_sign": "no", "PBEsol_on_a_finer_k-mesh": -0.37}}, "polarised_downwards": {"outcome": "It stays polar, with 83% of the bulk's polarisation across its middle.", "shift_of_the_top's_electron_barrier_eV": {"r²SCAN+rVV10": 0.6, "PBEsol": 0.55, "LDA": 0.55, "RPBE": 0.55, "TASK": 0.66, "the_methods_agree_in_sign": "yes"}, "energy_of_the_change_eV_for_each_atom_added": {"PBEsol": 0.0, "the_methods_agree_in_sign": "no", "PBEsol_on_a_finer_k-mesh": -0.07}}}, "polarised_upwards": {"outcome": "It stays polar, with 113% of the bulk's polarisation across its middle.", "between_the_outermost_cation_planes_A": 14.72, "barriers_at_the_bottom_and_top_eV": {"HSE06's edges on r²SCAN+rVV10's line-up": {"for_electrons": [2.54, 2.77], "for_holes": [3.22, 2.99]}, "r²SCAN+rVV10": {"for_electrons": [2.12, 2.35], "for_holes": [2.49, 2.25]}, "PBEsol": {"for_electrons": [1.82, 2.02], "for_holes": [2.22, 2.02]}, "LDA": {"for_electrons": [1.8, 2.01], "for_holes": [2.19, 1.97]}, "RPBE": {"for_electrons": [1.9, 2.12], "for_holes": [2.24, 2.03]}, "TASK": {"for_electrons": [2.52, 2.78], "for_holes": [2.81, 2.56]}, "PBEsol_on_a_finer_k-mesh": {"for_electrons": [1.85, 2.06], "for_holes": [2.18, 1.97]}}, "upward_field_in_the_film_MV_per_cm": {"r²SCAN+rVV10": 1.6, "PBEsol": 1.4, "LDA": 1.5, "RPBE": 1.4, "TASK": 1.7}, "r²SCAN+rVV10_in_the_middle": {"upward_polarisation_of_its_structure_at_no_field_uC_per_cm2": 36.2, "upward_displacement_field_uC_per_cm2": 37.0, "strain_across_the_film_percent": -0.1}, "r²SCAN+rVV10_cation_planes_from_the_bottom": {"height_A": [0.0, 2.96, 5.91, 8.86, 11.8, 14.72], "cations'_offset_above_their_layer's_anions_A": [0.15, 0.19, 0.19, 0.18, 0.19, 0.23], "that_offset_in_the_bulk_A": [0.17, 0.17, 0.17, 0.17, 0.17, 0.17], "states_at_the_Fermi_level_per_eV_and_cation": [0.053, 0.003, 0.00014, 0.00013, 0.0025, 0.042], "cations'_mean_Bader_charge_e": [2.59, 2.67, 2.67, 2.67, 2.67, 2.6]}, "r²SCAN+rVV10_interfaces": {"bottom": {"outermost_cations_to_the_electrode's_first_plane_A": 2.87, "that_plane's_buckling_A": 0.16, "outermost_non-metals'_heights_beyond_those_cations_A": {"O": [0.73, 0.75, 0.84, 0.99]}, "contacts_from_the_film_to_the_electrode": [{"pair": "O–Rh", "per_nm2": 11.0, "shortest_and_mean_A": [1.97, 2.17]}, {"pair": "Zr–Rh", "per_nm2": 17.7, "shortest_and_mean_A": [2.91, 3.45]}, {"pair": "Hf–Rh", "per_nm2": 15.5, "shortest_and_mean_A": [2.96, 3.39]}], "Bader_charge_of_the_electrode's_nearer_half_e_per_nm2": 1.06, "outermost_non-metals'_mean_Bader_charges_e": {"O": -1.22}, "search": "PET-MAD relaxed 192 structures, and DFT tried 3. In J/m² over the chosen one they had 0.00, 0.00, 0.14 in r²SCAN+rVV10, roughly, and 0.00, 0.00, 0.11 on PET-MAD."}, "top": {"outermost_cations_to_the_electrode's_first_plane_A": 2.88, "that_plane's_buckling_A": 0.24, "outermost_non-metals'_heights_beyond_those_cations_A": {"N": [1.64, 1.75], "O": [-0.57, 0.7, 0.79, 0.93]}, "contacts_from_the_film_to_the_electrode": [{"pair": "N–Rh", "per_nm2": 13.3, "shortest_and_mean_A": [1.89, 1.98]}, {"pair": "O–Rh", "per_nm2": 6.6, "shortest_and_mean_A": [2.17, 2.18]}, {"pair": "Hf–Rh", "per_nm2": 13.3, "shortest_and_mean_A": [2.85, 3.35]}, {"pair": "Zr–Rh", "per_nm2": 13.3, "shortest_and_mean_A": [2.95, 3.35]}], "Bader_charge_of_the_electrode's_nearer_half_e_per_nm2": 2.55, "outermost_non-metals'_mean_Bader_charges_e": {"N": -1.0, "O": -1.26}, "search": "PET-MAD relaxed 192 structures, and DFT tried 4. In J/m² over the chosen one they had 0.00, 0.12, 0.12, 0.01 in r²SCAN+rVV10, roughly, and 0.00, 0.00, 0.02, 0.04 on PET-MAD."}}, "r²SCAN+rVV10_structure": {"formula": "O48Hf12Zr12N2Rh35", "cell_A": [[-3.486, 6.227, 0.0], [-7.27, 0.0, 0.0], [0.805, -0.711, 29.165]], "only_these_atoms_are_printed": "those from 0.7 Å inside the outermost cations' planes to 3.7 Å outside", "atoms_x_y_z_A": "Rh -7.75 4.75 -2.94; Rh -5.68 2.99 -2.93; Rh -3.68 1.21 -2.92; Rh -8.34 2.04 -2.86; Rh -6.23 0.38 -2.84; Rh -3.14 3.87 -2.81; Rh -5.19 5.61 -2.78; O -7.81 4.47 -0.99; O -1.08 1.62 -0.84; O -5.63 1.08 -0.75; O -3.28 4.20 -0.73; O -5.46 5.34 -0.41; Hf -3.53 6.20 -0.12; Zr -5.20 3.19 -0.07; Zr -7.34 6.22 -0.01; Hf -8.94 3.24 0.19; O -3.50 2.02 0.52; O -5.03 5.49 14.13; O -8.61 3.68 14.16; Hf -6.72 4.34 14.60; Zr -3.20 4.31 14.67; Zr -1.00 1.33 14.70; Hf -4.80 1.38 14.92; O -6.62 0.11 15.43; O -2.81 1.78 15.51; O -4.92 3.44 15.65; N -7.38 5.54 16.36; N -7.82 2.71 16.48; Rh -1.90 1.65 17.48; Rh -8.48 4.29 17.50; Rh -10.55 6.01 17.53; Rh -5.89 5.27 17.64; Rh -4.01 3.43 17.65; Rh -4.47 0.70 17.67; Rh -6.43 2.44 17.72"}}, "polarised_downwards": {"outcome": "It stays polar, with 83% of the bulk's polarisation across its middle.", "between_the_outermost_cation_planes_A": 14.74, "barriers_at_the_bottom_and_top_eV": {"HSE06's edges on r²SCAN+rVV10's line-up": {"for_electrons": [2.61, 3.09], "for_holes": [3.14, 2.66]}, "r²SCAN+rVV10": {"for_electrons": [2.19, 2.66], "for_holes": [2.4, 1.93]}, "PBEsol": {"for_electrons": [1.9, 2.34], "for_holes": [2.12, 1.69]}, "LDA": {"for_electrons": [1.85, 2.29], "for_holes": [2.12, 1.68]}, "RPBE": {"for_electrons": [1.96, 2.4], "for_holes": [2.17, 1.73]}, "TASK": {"for_electrons": [2.58, 3.11], "for_holes": [2.74, 2.21]}, "PBEsol_on_a_finer_k-mesh": {"for_electrons": [1.91, 2.35], "for_holes": [2.11, 1.68]}}, "upward_field_in_the_film_MV_per_cm": {"r²SCAN+rVV10": 3.2, "PBEsol": 2.9, "LDA": 3.0, "RPBE": 3.0, "TASK": 3.6}, "r²SCAN+rVV10_in_the_middle": {"upward_polarisation_of_its_structure_at_no_field_uC_per_cm2": -26.4, "upward_displacement_field_uC_per_cm2": -24.9, "strain_across_the_film_percent": 0.1}, "r²SCAN+rVV10_cation_planes_from_the_bottom": {"height_A": [0.0, 2.93, 5.88, 8.84, 11.79, 14.74], "cations'_offset_above_their_layer's_anions_A": [-0.2, -0.14, -0.15, -0.15, -0.14, -0.14], "that_offset_in_the_bulk_A": [-0.17, -0.17, -0.17, -0.17, -0.17, -0.17], "states_at_the_Fermi_level_per_eV_and_cation": [0.065, 0.004, 0.00017, 9.7e-05, 0.0015, 0.028], "nearest_phase_of_each_layer": ["polar downwards, but distorted", "polar downwards", "polar downwards", "polar downwards", "polar downwards", "polar downwards"], "cations'_mean_Bader_charge_e": [2.55, 2.67, 2.67, 2.67, 2.68, 2.64]}, "r²SCAN+rVV10_interfaces": {"bottom": {"outermost_cations_to_the_electrode's_first_plane_A": 2.77, "that_plane's_buckling_A": 0.18, "outermost_non-metals'_heights_beyond_those_cations_A": {"O": [-0.17, 0.65, 0.76, 0.8]}, "contacts_from_the_film_to_the_electrode": [{"pair": "O–Rh", "per_nm2": 6.6, "shortest_and_mean_A": [2.02, 2.06]}, {"pair": "Zr–Rh", "per_nm2": 17.7, "shortest_and_mean_A": [2.87, 3.37]}, {"pair": "Hf–Rh", "per_nm2": 13.3, "shortest_and_mean_A": [2.93, 3.27]}], "Bader_charge_of_the_electrode's_nearer_half_e_per_nm2": -0.88, "outermost_non-metals'_mean_Bader_charges_e": {"O": -1.25}, "search": "PET-MAD relaxed 192 structures, and DFT tried 4. In J/m² over the chosen one they had 0.00, 0.06, 0.10, 0.11 in r²SCAN+rVV10, roughly, and 0.00, 0.01, 0.12, 0.16 on PET-MAD."}, "top": {"outermost_cations_to_the_electrode's_first_plane_A": 3.19, "that_plane's_buckling_A": 0.39, "outermost_non-metals'_heights_beyond_those_cations_A": {"N": [2.14, 2.25], "O": [0.65, 0.71, 0.95, 1.22]}, "contacts_from_the_film_to_the_electrode": [{"pair": "N–Rh", "per_nm2": 13.3, "shortest_and_mean_A": [1.87, 1.91]}, {"pair": "O–Rh", "per_nm2": 4.4, "shortest_and_mean_A": [2.03, 2.07]}, {"pair": "Hf–Rh", "per_nm2": 8.8, "shortest_and_mean_A": [3.22, 3.45]}, {"pair": "Zr–Rh", "per_nm2": 8.8, "shortest_and_mean_A": [3.39, 3.54]}], "Bader_charge_of_the_electrode's_nearer_half_e_per_nm2": 3.93, "outermost_non-metals'_mean_Bader_charges_e": {"N": -0.83, "O": -1.23}, "search": "PET-MAD relaxed 192 structures, and DFT tried 4. In J/m² over the chosen one they had 0.00, 0.21, 0.22, 0.18 in r²SCAN+rVV10, roughly, and 0.00, 0.14, 0.17, 0.18 on PET-MAD."}}, "r²SCAN+rVV10_structure": {"formula": "O48Hf12Zr12N2Rh35", "cell_A": [[-3.486, 6.227, 0.0], [-7.27, 0.0, 0.0], [-0.433, -3.082, 29.405]], "only_these_atoms_are_printed": "those from 0.7 Å inside the outermost cations' planes to 3.7 Å outside", "atoms_x_y_z_A": "Rh -8.07 2.12 -2.84; Rh -6.02 0.36 -2.82; Rh -5.42 3.00 -2.79; Rh -2.82 3.89 -2.79; Rh -7.52 4.80 -2.76; Rh -3.38 1.27 -2.74; Rh -4.81 5.74 -2.65; O -5.69 2.83 -0.80; O -7.78 4.57 -0.76; O -4.22 6.09 -0.65; Zr -9.68 4.94 -0.08; Hf -5.86 4.85 -0.06; Zr -7.51 1.95 -0.03; Hf -4.02 1.96 0.17; O -2.13 2.71 0.17; O -5.72 0.72 0.56; O -7.31 4.25 14.21; Hf -1.77 2.98 14.62; Zr -5.58 3.05 14.71; Zr -3.41 0.04 14.75; O -5.23 0.94 14.75; Hf -7.21 0.02 14.86; O -5.14 5.08 15.39; O -7.38 2.00 15.45; O -9.68 4.62 15.68; O -2.73 1.71 15.96; N -7.66 5.76 16.88; N -5.27 2.62 16.99; Rh -9.00 4.59 17.67; Rh -6.95 2.78 17.89; Rh -2.20 1.95 17.90; Rh -4.84 1.01 17.94; Rh -6.17 5.50 17.98; Rh -4.20 3.78 18.04; Rh -0.25 0.14 18.07"}}, "run_times": ["r²SCAN+rVV10 relaxation of the film's bulk crystal in VASP (12 atoms): 830 s on 32 vCPUs (AMD EPYC).", "r²SCAN+rVV10, PBEsol, LDA, RPBE, TASK band edges of the film's bulk crystal in VASP (12 atoms): 117 s on 32 vCPUs (AMD EPYC).", "HSE06 band edges of the film's bulk crystal in VASP (12 atoms): 3,415 s on 32 vCPUs (AMD EPYC).", "r²SCAN+rVV10 Berry phases and PBEsol optical permittivity of the film's bulk crystal in VASP (12 atoms): 938 s on 32 vCPUs (AMD EPYC).", "r²SCAN+rVV10 relaxation of an electrode's bulk crystal in VASP (4 atoms): 387 s on 16 vCPUs (AMD EPYC).", "r²SCAN+rVV10 relaxation and single points of a molecule in VASP (2 atoms): 178 s on 16 vCPUs (AMD EPYC).", "search for an interface's structure with the learned potential PET-MAD, 4 runs (71 to 73 atoms): 302 to 459 s each on 32 vCPUs (AMD EPYC, Intel Xeon).", "first relaxation of a capacitor with the learned potential PET-MAD, 17 runs (83 to 109 atoms): 12 to 28 s each on 8 vCPUs (AMD EPYC, Intel Xeon).", "r²SCAN+rVV10 relaxation of a capacitor in VASP, with steps from PET-MAD, 17 runs (83 to 109 atoms): 942 to 2,981 s each on 32 vCPUs (AMD EPYC, Intel Xeon).", "r²SCAN+rVV10 single point of a capacitor in VASP, with Bader charges by critic2, 3 runs (107 to 109 atoms): 720 to 923 s each on 32 vCPUs (AMD EPYC, Intel Xeon).", "PBEsol, LDA, RPBE single points of a capacitor in VASP, 3 runs (107 to 109 atoms): 895 to 1,217 s each on 32 vCPUs (AMD EPYC, Intel Xeon).", "PBEsol single point of a capacitor in VASP, 3 runs (107 to 109 atoms): 571 to 901 s each on 32 vCPUs (AMD EPYC, Intel Xeon).", "r²SCAN+rVV10 single point of a capacitor with spin in VASP, 3 runs (107 to 109 atoms): 2,887 to 2,924 s each on 32 vCPUs (AMD EPYC, Intel Xeon).", "TASK single point of a capacitor in VASP, 3 runs (107 to 109 atoms): 729 to 1,113 s each on 32 vCPUs (AMD EPYC, Intel Xeon).", "r²SCAN+rVV10 band edges and Berry phase of a crystal that repeats the film's middle in VASP, 3 runs (12 atoms): 75 to 97 s each on 32 vCPUs (AMD EPYC, Intel Xeon)."]}